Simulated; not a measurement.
{"formula": "Sc4RhIr2", "space_group": "R-3m", "property": "plasma frequency and Fermi velocity", "method": {"name": "r²SCAN", "program": "The DFT code and BoltzTraP2 26.3.1", "known_error": "In our tests on 28 metals, its plasma frequencies missed the measured ones by 13% in the median and were mostly too high, most of all in the magnets Fe and FeSn, at 1.7 and 2.6 times the measured."}, "notes": ["BoltzTraP2 interpolated the bands from 396 irreducible k-points. The sums over the Fermi surface are at 300 K, without spin–orbit coupling. The plasma frequency is Drude's, unscreened. All electrons are taken to have one mean free path λ, which isn't calculated. Correlations that make electrons heavier are left out."], "structure": {"cell": {"a": 4.514, "c": 22.103}, "sites": [["Sc", "6c", 0, 0, 0.1269], ["Sc", "6c", 0, 0, 0.3778], ["Rh", "3a", 0, 0, 0], ["Ir", "6c", 0, 0, 0.2511]], "relaxed_in": "r²SCAN", "starting_structure": "a calculated one from the Alexandria database"}, "values": {"plasma_frequency_eV": 3.72, "rms_fermi_velocity_1e5_m_per_s": 4.09, "resistivity_times_mean_free_path_1e-16_ohm_m2": 15.7, "lowest_plasma_frequency_eV": 3.58, "highest_plasma_frequency_eV": 3.99, "resistivity_times_mean_free_path_along_best_axis_1e-16_ohm_m2": 13.6, "resistivity_times_mean_free_path_along_worst_axis_1e-16_ohm_m2": 16.9}, "ground_state": {"method": "r²SCAN", "program": "dft", "energy_above_hull_meV_per_atom": 6, "magnetic_order": "none"}, "notes_on_the_results": {"notes": ["The plasma frequency is 3.58 eV in the ab plane and 3.99 along c, with a root mean square of 3.72. On their own k-mesh, these sums have 0.59 states per eV and atom at the Fermi level.", "The resistivity times λ is 16.9 × 10⁻¹⁶ Ω m² in the ab plane and 13.6 along c, with a harmonic mean of 15.7."]}, "run_times": {"this_property": ["r²SCAN single point with band energies, 2 runs (7 atoms, 392 k-points): 13 s (bands at 58 k-points) and 18 s (bands at 169 k-points) on 4 vCPUs (AMD EPYC).", "r²SCAN single point with band energies, 3 runs (7 atoms, 392 k-points): from 11 s (bands at 396 k-points) to 14 s (bands at 320 k-points) on 16 vCPUs (AMD EPYC), summing to 36 s.", "BoltzTraP2, band interpolation and Boltzmann transport, 3 runs (7 atoms): from 4 s (3 bands, 58 irreducible k-points) to 7 s (4 bands, 169 irreducible k-points) on 4 vCPUs (AMD EPYC), summing to 16 s.", "Together these used 13 vCPU-minutes."]}}